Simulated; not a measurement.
{"formula": "Rb2WF6", "space_group": "P-3m1", "property": "band gap", "method": {"name": "HSE06, without phonons or spin–orbit coupling", "program": "dft", "known_error": "In our one test on a magnet of a 4d or 5d metal HSE06's gap was about 2 eV wider than the measured one, and in 44 magnetic insulators of 3d metals it missed by 0.7 eV on average."}, "notes": ["Those differ slightly, which adds to the error of any difference between the runs, and can by itself fail a check.", "The least direct gap is taken within one spin.", "Spin–orbit coupling, which is left out, may change this gap.", "An atomic sphere holds only a third to three quarters of a 4d or 5d ion's spin.", "The remaining notes are on the crystal's structure and ground state.", "The gap in r²SCAN+U may be too narrow, but a U on Mo or W can also open a gap in a crystal that is really a metal.", "The magnetic orders were compared without spin–orbit coupling, which is strong on W, and can change which is lowest.", "r²SCAN+U can choose the wrong magnetic order, or give one to a crystal that really has none."], "caution": "The crystal's structure or ground state is in some doubt; see the notes after the results.", "structure": {"cell": {"a": 6.005, "c": 4.82}, "sites": [["Rb", "2d", "1/3", "2/3", 0.2978], ["W", "1a", 0, 0, 0], ["F", "6i", 0.1574, 0.8426, 0.7686]], "relaxed_in": "r²SCAN+U (U = 3 eV on W)", "starting_structure": "a calculated one, made by putting other elements into a structure from the Materials Project or the Crystallography Open Database and relaxing it with the learned potential PET-OMat"}, "values": {"band_gap_eV": 1.96, "gap_type": "indirect", "valence_top_at": "M", "conduction_bottom_at": "Γ", "least_direct_gap_eV": 2.04, "least_direct_gap_at": "M", "band_gap_with_spin_orbit_eV": null, "sizes_of_the_largest_moments_within_atomic_spheres_μB": {"W": 0.94}}, "ground_state": {"method": "r²SCAN+U", "program": "dft", "energy_above_hull_meV_per_atom": 0, "band_gap_eV": 2.21, "band_gap_with_spin_orbit_eV": 2.2, "magnetic_order": "ferromagnetic", "kind_of_order_is_decided_in_this_method": false}, "notes_on_the_results": {"notes": ["Both edges belong to the majority spin.", "HSE06 with spin–orbit coupling isn't set up here for magnets. The change that the coupling makes in r²SCAN+U would leave a gap of 1.94 eV, but what it does to this partly filled shell there needn't hold in HSE06.", "The remaining notes are on the crystal's structure and ground state.", "The lowest calculated mixture of competing phases rests on the fitted energy of W, with which that metal's compounds are usually off by 0.1 eV for each of its atoms, and seldom by over 0.3. Alloys and other metal-rich compounds of W are left out in r²SCAN+U, and one of them might lower the mixture.", "The magnetic order is undecided, since the lowest states are too close to rank with confidence.", "The gap depends on the order: in r²SCAN+U and on the same k-points, another state, with opposed spins and no net moment, has a gap that is 0.06 eV wider."]}, "run_times": {"this_property": ["HSE06 single point with band energies (9 atoms, 60 k-points, bands at 3 k-points, spin-polarised): 23 s on 16 vCPUs (AMD EPYC).", "PBEsol+U single point, 2 runs (9 atoms, 18 k-points, spin-polarised): 3 to 5 s each on 4 vCPUs (Intel Xeon).", "PBEsol+U search for the lowest filling of the orbitals (9 atoms, 18 k-points, spin-polarised, light settings): 6 s on 4 vCPUs (AMD EPYC 9R45).", "HSE06 single point with band energies (9 atoms, 60 k-points, bands at 3 k-points, spin-polarised): 46 s on 16 vCPUs (Intel Xeon 6975P-C).", "Together these used 19 vCPU-minutes."]}}